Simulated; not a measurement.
{"compound": "Cu(C8H15N2)2", "formula": "C16H30CuN4", "g_per_mol": 342.0, "ligands_with_charges_guessed_from_their_bond_lengths": {"C8H15N2": "CC[N-]C(C)=CC(C)=NC, bound by 2 N"}, "crystal": "The start is a measured structure (at 293 K, Park and Marshall, 2005, doi:10.1021/ja051158s; COD 4119094). As it's used here, it's in P-1 and is made of molecules, with 4 C16H30CuN4 in a primitive cell.", "method": "Plane-wave PAW DFT in VASP 6.6.1, at 520 eV, without spin–orbit coupling. rev-vdW-DF2 relaxed the crystal, with its cell and in its starting symmetry unless a mode at Γ proved clearly unstable, and the free molecule. r²SCAN-D4, r²SCAN+rVV10 and, in all but the dearest crystals, PBE0-D4 are single points on those structures. The compound is taken to stay this crystal and to evaporate whole: melting, other crystal forms, the loss of a ligand and decomposition weren't calculated, so a value doesn't show that it can be sublimed. Each molecule is in a cube that keeps it over 9 Å from its images, with a dipole correction. The crystal's k-mesh is 2×2×1 for its energies, in a primitive cell of 8.9×9.1×24.3 Å, and repeats over at least 10.5 Å for its relaxation. PBE0's exact exchange is cut off at 7 Å in both phases. No larger or smaller molecule was tried in the vapour. Its vibrations weren't calculated, so it has no vapour pressure, and the crystal's stability is untested.", "known_errors": ["In a check against measurements, rev-vdW-DF2 met our marks for enthalpies and temperatures, but missed our mark for changes between like compounds. They're mostly halides, carbonyls, cyclopentadienyls and β-diketonates, with no amide or alkoxide. Some vibrations, single points and gases' shapes were redone after its first scores.", "On 69 measured crystals the enthalpy's mean error was 13% in rev-vdW-DF2, 13% in r²SCAN-D4, 19% in r²SCAN+rVV10 and 11% in PBE0-D4, with biases of +8%, +3%, +17% and +3%. Part of that is the measurements', as two of one compound differ by 13% on average, in the 39 that have several. In rev-vdW-DF2 the change between 92 like pairs was off by 14 kJ/mol (81% of its mean size), with the right sign in 40 of the 53 changes of 10 kJ/mol or more.", "On 29, the kelvins at which a measured pressure is reached were off by 8%, 12%, 8% and 12%, in that order of methods, and the pressures by a mean 1.0, 1.6, 1.0 and 1.7 powers of ten. For the 16 metal-organics, hypothetical packings included, log10 of the calculated pressure over the measured one averaged +1.2, +1.9, +0.1 and +2.4, and 9 M(acac)3's entropies of sublimation were 12 to 20% too high, which r²SCAN+rVV10's high enthalpies offset.", "Hypothetical packings were off by 24% in 25 enthalpies and 15% in 6 temperatures, in rev-vdW-DF2. The worst temperature, ZrBr4's, was off by -44%.", "A second DFT program, our DFT code, repeated 44 early crystals' static energies on the same structures. It differed by a mean 1.5% in r²SCAN+rVV10, but was always lower in rev-vdW-DF2: by 4 to 7% for compounds with carbon, and by up to 18% for halides.", "In small crystals, 680 eV (six tested) or finer grids (five) moved the static energies by 0.6% at most. Another 3 Å on the least vacuum and the mesh's least repeat (eleven) moved them by up to 0.3%, or 2% in SbI3. A larger cell for the vibrations moved six crystals' entropies by up to 1.6%, and their lowest optical modes by up to 7%, but in 39 whose first cell had forces of over 0.04 eV/Å it moved the entropy by up to 6%, and in 17 of those a low mode by 10 to 58%. ", "For a random 30 early molecules of over 35 atoms, a longer search of the gas's shapes, from another seed, gained at most 0.6 kJ/mol (0.3% of the static energy). "], "spin": {"net_unpaired_electrons": "1", "about": "The lowest that was found in r²SCAN, for the molecule in its starting shape. It's held in both phases, with the crystal's molecules parallel.", "others_in_kJ_per_mol_above_it": {"3": 248}}, "sublimation": [{"change": "Cu(C8H15N2)2, crystal → Cu(C8H15N2)2, gas", "static_energy_kJ_per_mol": {"rev-vdW-DF2": 134.4, "r²SCAN-D4": 122.2, "r²SCAN+rVV10": 137.9, "PBE0-D4": 114.7, "range": "23.2 kJ/mol, 18% of their mean size"}, "enthalpy_at_298_K_kJ_per_mol_guessed_as_2RT_less": {"rev-vdW-DF2": 129.4, "r²SCAN-D4": 117.2, "r²SCAN+rVV10": 133.0, "PBE0-D4": 109.7, "range": "23.3 kJ/mol, 19% of their mean size"}}], "parts_of_the_first_static_energy_kJ_per_mol": {"parting_the_rigid_molecules_in_rev-vdW-DF2": 137.3, "their_relaxing_in_the_gas_in_rev-vdW-DF2": -3.0, "the_D4_term_of_r²SCAN-D4": 81.0, "the_D4_term_of_PBE0-D4": 130.5}, "in_rev-vdW-DF2": {"mean_bonds_Å": {"measured": {"Cu–N": 1.945}, "relaxed_crystal": {"Cu–N": 1.964}, "gas": {"Cu–N": 1.956}}, "crystal": {"density_g_per_cm3": 1.309, "short_contacts_between_molecules_Å": {"C···H": 2.59, "H···H": 2.05, "N···H": 2.59, "Cu···C": 3.81}, "space_group": "P-1", "hall_symbol": "-P 1", "cell_Å_and_degrees": [8.95, 9.141, 24.33, 83.387, 85.834, 61.395], "fractional_sites": "Cu 0.0508 0.1326 0.0983; Cu 0.3333 0.7455 0.4017; N 0.1829 0.0604 0.0298; N 0.8095 0.2184 0.1199; N 0.0693 0.3384 0.0976; N 0.1328 0.9214 0.1466; N 0.4280 0.7642 0.4689; N 0.2457 0.5972 0.3835; N 0.1239 0.9609 0.4029; N 0.5346 0.6558 0.3520; C 0.2400 0.2948 0.0136; C 0.8559 0.9869 0.1878; C 0.2482 0.1465 0.9987; C 0.7510 0.1408 0.1580; C 0.1581 0.3838 0.0599; C 0.0342 0.8859 0.1832; C 0.3367 0.0854 0.9443; C 0.5618 0.2184 0.1706; C 0.1733 0.5402 0.0643; C 0.1108 0.7306 0.2237; C 0.2102 0.9029 0.0116; C 0.6886 0.3787 0.0924; C 0.0990 0.3566 0.1958; C 0.4144 0.8645 0.1786; C 0.9889 0.4373 0.1446; C 0.3163 0.8080 0.1450; C 0.1989 0.0393 0.4838; C 0.4687 0.4567 0.3167; C 0.3512 0.8940 0.4991; C 0.3196 0.4825 0.3475; C 0.0937 0.0719 0.4386; C 0.5674 0.5391 0.3181; C 0.4283 0.8897 0.5530; C 0.2424 0.3724 0.3379; C 0.9384 0.2436 0.4332; C 0.7182 0.4860 0.2780; C 0.5924 0.6272 0.4867; C 0.0901 0.6146 0.4121; C 0.0714 0.0595 0.3042; C 0.5697 0.9066 0.3208; C 0.0059 0.0036 0.3578; C 0.6464 0.7315 0.3517; H 0.3037 0.3489 0.9849; H 0.7911 0.9402 0.2189; H 0.2492 0.0794 0.9159; H 0.3833 0.1700 0.9239; H 0.4463 0.9585 0.9500; H 0.5116 0.3450 0.1843; H 0.5334 0.1411 0.2032; H 0.4909 0.2321 0.1334; H 0.2140 0.5438 0.1056; H 0.0500 0.6534 0.0562; H 0.2664 0.5473 0.0337; H 0.1674 0.6152 0.2024; H 0.0122 0.7272 0.2528; H 0.2126 0.7256 0.2480; H 0.3472 0.8104 0.0088; H 0.1471 0.8490 0.0411; H 0.1561 0.9203 0.9704; H 0.5975 0.3656 0.0675; H 0.7598 0.4273 0.0644; H 0.6125 0.4736 0.1216; H 0.0377 0.4276 0.2319; H 0.2245 0.3508 0.1887; H 0.1195 0.2277 0.2057; H 0.5528 0.7820 0.1745; H 0.3780 0.8624 0.2228; H 0.3870 0.9931 0.1635; H 0.8654 0.4398 0.1536; H 0.9616 0.5689 0.1355; H 0.3605 0.8069 0.1015; H 0.3467 0.6779 0.1595; H 0.1546 0.1384 0.5115; H 0.5132 0.3607 0.2877; H 0.5580 0.8751 0.5467; H 0.4384 0.7832 0.5821; H 0.3497 0.0056 0.5730; H 0.1090 0.4484 0.3248; H 0.2406 0.2957 0.3763; H 0.3140 0.2880 0.3059; H 0.9247 0.3047 0.3907; H 0.9473 0.3252 0.4612; H 0.8209 0.2352 0.4444; H 0.8396 0.4232 0.3000; H 0.7155 0.5941 0.2519; H 0.7195 0.3973 0.2508; H 0.5839 0.5657 0.5278; H 0.6893 0.6690 0.4892; H 0.6390 0.5321 0.4570; H 0.9865 0.6441 0.3836; H 0.0456 0.7166 0.4391; H 0.1116 0.4990 0.4383; H 0.9854 0.0878 0.2697; H 0.0843 0.1713 0.3089; H 0.1985 0.9594 0.2934; H 0.6530 0.9637 0.3235; H 0.4444 0.9877 0.3392; H 0.5524 0.9021 0.2768; H 0.9966 0.8907 0.3515; H 0.8758 0.1001 0.3681; H 0.7739 0.6516 0.3342; H 0.6654 0.7421 0.3951"}, "gas": {"Cu(C8H15N2)2": {"search": "The learned potential OrbMol-v2 relaxed 24 shaken starts, with any groups turned, and no other isomer tried. DFT relaxed the shape that it has in the crystal's start, and the potential's lowest. They ended within 0.3 kJ/mol.", "ligand_atoms_at_bonding_distance": "Cu has 4 N", "dipole_D_in_r²SCAN": 0.12, "structure_Å": "Cu 0.035 -0.202 -0.183; N -0.552 -1.947 0.463; N 0.824 0.394 -1.864; N 1.535 0.001 1.065; N -1.667 0.750 -0.387; C 1.083 -2.063 2.236; C -1.038 1.809 -2.466; C 0.000 -2.578 1.495; C 0.234 1.246 -2.697; C 1.801 -0.863 2.039; C -1.926 1.580 -1.392; C -0.543 -3.925 1.921; C 0.941 1.653 -3.972; C 2.936 -0.601 3.013; C -3.241 2.339 -1.445; C -1.674 -2.568 -0.230; C 2.146 -0.123 -2.198; C 1.605 2.422 1.573; C -2.282 1.438 1.910; C 2.319 1.229 0.933; C -2.635 0.575 0.695; H 1.419 -2.682 3.067; H -1.388 2.506 -3.227; H -0.496 -4.651 1.093; H 0.028 -4.328 2.766; H -1.601 -3.853 2.221; H 1.899 2.153 -3.755; H 0.321 2.337 -4.563; H 1.176 0.773 -4.593; H 2.845 0.387 3.488; H 3.914 -0.629 2.504; H 2.945 -1.362 3.802; H -4.093 1.653 -1.580; H -3.240 3.046 -2.283; H -3.422 2.905 -0.518; H -2.518 -2.818 0.441; H -2.042 -1.879 -1.001; H -1.367 -3.503 -0.735; H 2.113 -0.754 -3.106; H 2.503 -0.749 -1.370; H 2.894 0.673 -2.377; H 2.197 3.343 1.445; H 1.445 2.260 2.651; H 0.622 2.571 1.102; H -3.007 1.277 2.724; H -2.281 2.509 1.652; H -1.278 1.176 2.279; H 2.443 1.437 -0.141; H 3.333 1.121 1.354; H -2.611 -0.481 1.003; H -3.667 0.785 0.367"}}}, "run_times": ["r²SCAN single point on a molecule, to choose its spin, in VASP, 2 runs (51 atoms): 117 to 390 s each on 16 vCPUs (AMD EPYC).", "rev-vdW-DF2 relaxation of a crystal and its cell in VASP (204 atoms): 5,020 s on 32 vCPUs (AMD EPYC).", "single points on a crystal, up to r²SCAN+rVV10, in VASP (204 atoms): 1,696 s on 32 vCPUs (AMD EPYC).", "single points on a crystal, up to PBE0, in VASP (204 atoms): 19,070 s on 32 vCPUs (AMD EPYC).", "rev-vdW-DF2 single point on a molecule in its crystal's shape, in VASP, 2 runs (51 atoms): 327 to 1,539 s each on 16 vCPUs (AMD EPYC).", "a search of a molecule's shapes, with the learned potential OrbMol-v2 (51 atoms): 146 s on 8 vCPUs (AMD EPYC).", "rev-vdW-DF2 relaxation of a molecule in VASP, 2 runs (51 atoms): 847 to 1,376 s each on 16 vCPUs (AMD EPYC, Intel Xeon).", "single points on a molecule, up to r²SCAN+rVV10, in VASP (51 atoms): 818 s on 16 vCPUs (AMD EPYC).", "single points on a molecule, up to PBE0, in VASP (51 atoms): 479 s on 16 vCPUs (Intel Xeon)."]}